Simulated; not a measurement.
{"formula": "Sc3PdAl3Sn2", "space_group": "P-62m", "property": "orbital make-up of the electronic states", "method": {"name": "r²SCAN, with Löwdin's projections of the states", "program": "our DFT code", "known_error": "In our tests on 61 crystals, our DFT code and VASP agreed within 0.05 eV on a centre and 1 point on a share nine times in ten, but another choice of orbitals often changes a share by 10 to 60% of itself, and typically moves a centre by 0.1 eV, or by 0.3 for an early metal's d and 0.7 for a metal's p."}, "notes": ["Our DFT code projects the states on free atoms' orbitals, made orthogonal by Löwdin's method, and our own script averages over energy, so counts and shares are approximate.", "A shell's centre is the mean energy of the middle 80% of its filled states, over all its element's atoms, and its marks are the means around their 10% and 90% points. Its count includes its share of the bonds, so a formally empty shell has one too.", "Energies are from the Fermi level, and states are counted down to −12 eV, or −17 for Sc 3d, Al 3p, Sn 5s and Sn 5p. A shell may have gaps between its marks, so its centre is a mean and needn't be a level. Weight in a distant band can pull a mark far out, and the centre too.", "Densities of states are of both spins, and are converged to about 5%, except beside narrow peaks and in dips. Those at the Fermi level are averaged over about 0.1 eV, so beside a steep edge they take in its tail.", "The rest of the states lies in shells that aren't named, such as most elements' outer s, or in no orbital, as between the atoms. Most metals' empty p shells aren't projected on, so their neighbours' counts and shares take in part of that weight.", "The d shell of Sc is wide enough to take in part of the neighbours' states, so its weight in the filled states and at the Fermi level can be too high.", "These states are calculated without spin–orbit coupling, which would split Sn 5p."], "structure": {"cell": {"a": 6.99, "c": 4.164}, "sites": [["Sc", "3f", 0.4012, 0, 0], ["Pd", "1a", 0, 0, 0], ["Al", "3g", 0.7725, 0, 0.5], ["Sn", "2d", "1/3", "2/3", 0.5]], "relaxed_in": "r²SCAN", "starting_structure": "a calculated one from the Alexandria database"}, "values": {"filled_shells": {"Sc 3d": {"electrons_per_atom": 1.9, "centre_eV": -2.07, "lower_mark_eV": -5.7, "upper_mark_eV": -0.3}, "Pd 4d": {"electrons_per_atom": 9.3, "centre_eV": -4.38, "lower_mark_eV": -5.6, "upper_mark_eV": -3.1}, "Al 3p": {"electrons_per_atom": 2.4, "centre_eV": -3.75, "lower_mark_eV": -8.3, "upper_mark_eV": -1.0}, "Sn 5s": {"electrons_per_atom": 1.3, "centre_eV": -8.42, "lower_mark_eV": -10.0, "upper_mark_eV": -4.3}, "Sn 5p": {"electrons_per_atom": 3.1, "centre_eV": -3.29, "lower_mark_eV": -6.3, "upper_mark_eV": -1.4}}, "states_at_the_fermi_level_per_eV_per_atom": 0.45, "mean_states_per_eV_per_atom_in_ranges_from_the_fermi_level": {"−1.5 to 0 eV": 0.35, "−0.3 to 0 eV": 0.45, "0 to 0.3 eV": 0.57, "0 to 1.5 eV": 0.67}, "shares_at_the_fermi_level_percent": {"Sc 3d": 58, "Al 3p": 17, "Sn 5p": 8, "Pd 4d": 6, "Sn 5s": 1, "the rest": 9}, "states_at_the_fermi_level_per_eV_per_atom_of_its_element": {"Sc 3d": 0.79, "Pd 4d": 0.26, "Al 3p": 0.23, "Sn 5s": 0.024, "Sn 5p": 0.17}}, "ground_state": {"method": "r²SCAN", "program": "our DFT code", "energy_above_hull_meV_per_atom": 24, "magnetic_order": "none"}, "notes_on_the_results": {"notes": ["Within 1.5 eV of the Fermi level the density of states, per eV and atom and averaged over about 0.1 eV, is highest (1.22) at the upper end of that range. Within 1.5 eV of the Fermi level it is lowest (0.18) at −0.80 eV."]}, "run_times": {"this_property": ["Our DFT code, r²SCAN single point with density of states (9 atoms, 324 k-points, 1,936-point k-mesh for the density of states): 19 s on 16 vCPUs (AMD EPYC)."]}}